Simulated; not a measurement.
{"material": "A free film of tetragonal (P4₂/nmc) Hf0.5Zr0.5O2 with (112) faces, 8 layers of cations thick, at its crystal's own lattice, with 4 × (H2O taken up) on each face of the cell", "series": ["A free film of tetragonal (P4₂/nmc) Hf0.5Zr0.5O2 with (112) faces, 8 layers of cations thick, at its crystal's own lattice, with both faces ended alike. What changes is the ending.", "A free film of a compound in the phase tetragonal (P4₂/nmc) with (112) faces, 8 layers of cations thick, at its crystal's own lattice, with 4 × (H2O taken up) on each face of the cell. What changes is the compound.", "A free film of Hf0.5Zr0.5O2 with faces that come from the fluorite cube's {110}, 8 layers of cations thick, at its crystal's own lattice, with 4 × (H2O taken up) on each face of the cell. What changes is the phase and its face.", "A free film of tetragonal (P4₂/nmc) Hf0.5Zr0.5O2 with (112) faces, 8 layers of cations thick, at its crystal's own lattice, with n × (H2O taken up) on each face of the cell. What changes is the number n."], "method": "Plane-wave PAW DFT in VASP 6.6.1, with static nuclei and a 600 eV cutoff, on a neutral periodic film of Hf8Zr8O40H16 with 14 Å of vacuum and a dipole correction. It was cut from the crystal's r²SCAN+rVV10 structure (indexed on a cell of 3.580, 3.580 and 5.181 Å at 90.0°, 90.0° and 90.0°), with a face of 5.062 × 7.243 Å at 90.0°. Hf and Zr fill alternate planes, which cross the film. Energies are on a 2×1 k-mesh that is shifted off Γ. Levels are on a 2×2 one with Γ, which can miss a band's edge, and so are HSE06's energies, as differences from r²SCAN+rVV10's. One-shot HSE06 is HSE06's energy and levels on r²SCAN+rVV10's orbitals, without self-consistency. There is no vibrational energy, substrate or electrode. The learned potential PET-MAD, with an electrostatic term of ours, relaxed 777 arrangements of a face on 1 cut of the crystal, with the inside held, and then 64 whole films. It also relaxed 4 starts made from the forms that like films take at another thickness or strain, in a smaller cell or in a like compound, or from its own with Hf and Zr exchanged. With steps from PET-MAD, r²SCAN+rVV10 relaxed 3 structures, and this is the lowest that keeps the phase. The others ended -1.12 and -1.12 eV from it. One that only DFT keeps may have little or no barrier against leaving its phase. No larger cell was searched, and no other phase unless this film or a like one fell into it. Every atom was free, with no symmetry. The other functionals' values are single points on that structure and on its crystal's. By our own marks, a film keeps its phase if at most a twentieth of its middle layers' bonds break, as few are new, and as vectors they lie within 0.3 Å of the crystal's on average, and keep 40% of the differences between their lengths. A bond that moves by over 1.2 Å counts as broken.", "known_errors": ["r²SCAN+rVV10's adsorption energies of water, with no vibrations, against 10 heats measured on oxides' powders: 39% off on average (our mark is 25%), and 10 are too large in size; the changes between them are 59% off (mark 50%), and 26 of 33 go the right way. This missed our marks.", "r²SCAN+rVV10's adsorption energies of water and ammonia, with no vibrations, against 6 from thermal desorption off single faces of TiO2 and MgO: 24% off on average (our mark is 25%), and 5 are too large in size; the changes between them are 40% off (mark 50%), and 6 of 6 go the right way. This met our marks.", "r²SCAN+rVV10's surface energies with water, against 7 measured on powders: 62% off on average (our mark is 25%), and 0 are too large in size; the changes between them are 92% off (mark 50%), and 13 of 17 go the right way. This missed our marks.", "The crystals' ionisation energies in HSE06, one-shot or self-consistent, against 9 from photoemission on oxides and GaN: 7% off on average (our mark is 10%), and 3 are too large in size; the changes between them are 71% off (mark 50%), and 24 of 27 go the right way. This missed our marks.", "A search with twice the effort, from another seed, found a lower form, by over 0.02 J/m², in 3 of 34 films with an ending or moved ions that keep their phase. The largest gain was 0.09 J/m², or 8% of their mean surface energy.", "The records give the forms so found, but a film with no such start may have missed as much.", "With hydrogen on the faces, the levels depend on which of several nearly tied arrangements is lowest. In 33 of our first 94 watered films with several forms, those within 0.1 eV of each other differed by over 0.5 eV in the vacuum's step, and by up to 1.9 eV, or 30% of an ionisation energy.", "In PBEsol, Quantum ESPRESSO's energies for each area differ from VASP's by 1.1% on average, in 82 of our bare films.", "On average over the 306 of our bare Hf0.5Zr0.5O2 films that had both, one-shot HSE06 differs from self-consistent HSE06 by 0.2% in the energy for each area, +0.05 eV (+0.6%) in the ionisation energy and +0.13 eV (+2.4%) in the gap."], "doubts": ["Some of these results are doubtful; see the notes after them."], "thickness_at_the_crystal's_density_nm": 1.45, "r²SCAN+rVV10_phase": "Of the 96 bonds that its middle has as cut, it has broken 0, and it has made 0 new. As vectors they lie 0.07 Å from the crystal's, and have 111% of the differences between their lengths. The coordination there is 6.5. So it keeps its phase. It is only metastable, as another film that was found lies 1.12 eV a cell (70 meV per cation) lower in r²SCAN+rVV10, at the same lattice. Of the 96 bonds that that one's middle has as cut, it has broken 12, and it has made 0 new. As vectors they lie 0.51 Å from the crystal's, and have 124% of the differences between their lengths. The coordination there is 6.8. So it has left its phase, as it was cut. Of the compound's crystals that we calculated, each turned and strained to fit, the nearest to its middle is polar orthorhombic (Pca2₁), with the atoms a root-mean-square 0.05 Å off, and the next is tetragonal (P4₂/nmc), at 0.38 Å.", "energies": {"about": "The film's energy over that of its crystal and the gases, for the area of its two faces, so it's their mean. The cell takes up 8 H2O, as free molecules at 0 K.", "surface_energy_J_per_m2": {"r²SCAN+rVV10": -0.631, "r²SCAN": -0.622, "PBEsol": -0.663, "LDA": -1.109, "one-shot HSE06": -0.403}, "the_compound's_usual_phase": "monoclinic (P2₁/c)", "the_film's_energy_over_that_phase's_crystal_and_the_gases_meV_per_cation": {"r²SCAN+rVV10": -85.7, "r²SCAN": -63.8, "PBEsol": -83.1, "LDA": -232.7, "one-shot HSE06": 10.7}, "its_own_crystal's_part_of_that_meV_per_cation": {"r²SCAN+rVV10": 94.9, "r²SCAN": 114.1, "PBEsol": 106.6, "LDA": 84.7, "one-shot HSE06": 125.9}, "coverage": "10.91 × (H2O taken up) per nm²", "energy_of_the_change_from_the_bare_film_eV": {"for": "each (H2O taken up)", "r²SCAN+rVV10": -1.376, "r²SCAN": -1.228, "PBEsol": -1.19, "LDA": -1.57, "one-shot HSE06": -1.026, "methods_agree_on_the_sign": "yes"}}, "r²SCAN+rVV10_stress": {"about": "The film's stress beyond its crystal's, as the mean of its two faces. It's positive where a face would shrink, and x is along the cell's first axis.", "surface_stress_N_per_m": {"xx": 1.38, "yy": 0.97, "xy": 0.0}}, "levels_eV": {"the_top's_vacuum_over_the_bottom's": {"r²SCAN+rVV10": 0.0, "r²SCAN": 0.0, "PBEsol": 0.0, "LDA": 0.0}, "about_the_edges": "Against the vacuum beside each face. The film's own edges are its last filled and first empty levels, wherever in the film they lie. The crystal's edges are those of the bulk, placed by the mean potential at the middle layers' cations, so they leave out surface states and confinement.", "the_film's_own_edges": {"r²SCAN+rVV10": {"top": {"ionisation_energy": 6.3, "electron_affinity": 1.37}, "bottom": {"ionisation_energy": 6.3, "electron_affinity": 1.37}, "gap": 4.93}, "one-shot HSE06": {"top": {"ionisation_energy": 7.03, "electron_affinity": 0.85}, "bottom": {"ionisation_energy": 7.03, "electron_affinity": 0.85}, "gap": 6.18}}, "the_crystal's_edges": {"r²SCAN+rVV10": {"top": {"ionisation_energy": 6.33, "electron_affinity": 1.51}, "bottom": {"ionisation_energy": 6.33, "electron_affinity": 1.51}, "gap": 4.82}, "one-shot HSE06": {"top": {"ionisation_energy": 7.03, "electron_affinity": 1.0}, "bottom": {"ionisation_energy": 7.03, "electron_affinity": 1.0}, "gap": 6.04}}}, "r²SCAN+rVV10_structure": {"about": "Coordinations are Hoppe's effective ones, with their weighted bond lengths. An anion's charge is Bader's, with its hydrogens'. A face's anions are those down to 1.2 Å under its outer layer of cations.", "space_group_within_0.05_A": "P2_1", "its_cut_leaves_two_like_faces": true, "the_crystal": {"coordination": 6.7, "bond_A": 2.15, "bader_charge_e": 2.68, "anions": ["8 O on 4 cations at 2.22 Å, -1.34 e"]}, "layers_of_cations_from_the_top": {"coordination": [7.1, 5.8, 6.5, 6.5, 6.5, 6.5, 5.8, 7.1], "bond_A": [2.176, 2.109, 2.145, 2.143, 2.143, 2.145, 2.109, 2.176], "bader_charge_e": [2.71, 2.66, 2.68, 2.68, 2.68, 2.68, 2.66, 2.71]}, "spacings_between_them_A": [1.826, 1.819, 1.831, 1.807, 1.831, 1.82, 1.827], "their_changes_from_the_crystal's_percent": [0.9, 0.5, 1.1, -0.2, 1.1, 0.6, 0.9], "each_face's_anions_and_any_foreign_ones_inside": {"top": ["2 O on 3 cations at 2.09 Å, -1.29 e", "2 OH on 1 cation at 2.17 Å, -0.69 e", "2 OH on 3 cations at 2.36 Å, -0.71 e", "2 OH2 on 1 cation at 2.39 Å, -0.03 e"], "bottom": ["2 O on 3 cations at 2.09 Å, -1.29 e", "2 OH on 1 cation at 2.17 Å, -0.69 e", "2 OH on 3 cations at 2.36 Å, -0.71 e", "2 OH2 on 1 cation at 2.39 Å, -0.03 e"]}, "cell_A": [[5.062, 0.0, 0.0], [0.0, 7.243, 0.0], [0.0, 0.0, 31.7]], "fractional_positions": {"H": "0.1913 0.3350 0.7797; 0.7985 0.8350 0.7785; 0.2278 0.0556 0.7630; 0.5991 0.3682 0.7628; 0.7592 0.5551 0.7626; 0.3861 0.8687 0.7624; 0.5930 0.1223 0.7324; 0.4038 0.6307 0.7324; 0.9052 0.7507 0.2676; 0.0945 0.2593 0.2676; 0.8873 0.5129 0.2375; 0.2604 0.8265 0.2373; 0.1004 0.0134 0.2372; 0.7289 0.3260 0.2370; 0.2997 0.5466 0.2215; 0.6926 0.0465 0.2203", "O": "0.7808 0.4177 0.7642; 0.2047 0.9179 0.7639; 0.2716 0.2772 0.7554; 0.7205 0.7782 0.7540; 0.2640 0.6174 0.7118; 0.7292 0.1127 0.7112; 0.1953 0.0703 0.6879; 0.8040 0.5722 0.6874; 0.2670 0.3659 0.6505; 0.7299 0.8689 0.6499; 0.2306 0.7959 0.6397; 0.7647 0.2944 0.6392; 0.2475 0.1029 0.5922; 0.7534 0.5988 0.5919; 0.2511 0.5475 0.5799; 0.7512 0.0522 0.5794; 0.2470 0.8446 0.5349; 0.7486 0.3481 0.5346; 0.2488 0.2937 0.5230; 0.7455 0.7911 0.5227; 0.2457 0.5907 0.4773; 0.7489 0.0882 0.4771; 0.2486 0.0337 0.4654; 0.7473 0.5371 0.4651; 0.2522 0.3296 0.4206; 0.7517 0.8344 0.4201; 0.2540 0.7829 0.4081; 0.7484 0.2786 0.4078; 0.2661 0.0873 0.3608; 0.7323 0.5857 0.3603; 0.2316 0.5126 0.3502; 0.7688 0.0159 0.3494; 0.3053 0.8093 0.3126; 0.6967 0.3116 0.3121; 0.2305 0.2689 0.2888; 0.7653 0.7640 0.2881; 0.2215 0.6032 0.2460; 0.7727 0.1044 0.2446; 0.7059 0.4637 0.2360; 0.2820 0.9639 0.2357", "Zr": "0.0178 0.3355 0.7015; 0.5118 0.5886 0.6435; 0.0003 0.8269 0.5865; 0.5000 0.0686 0.5286; 0.0004 0.3131 0.4714; 0.5011 0.5548 0.4135; 0.0131 0.7931 0.3565; 0.5193 0.0461 0.2985", "Hf": "0.9773 0.8360 0.7011; 0.4834 0.0901 0.6438; 0.9937 0.3268 0.5860; 0.4931 0.5687 0.5284; 0.9932 0.8130 0.4716; 0.4942 0.0550 0.4141; 0.9846 0.2916 0.3562; 0.4785 0.5456 0.2989"}}, "notes_on_the_results": {"doubts": ["Any faces with which it leaves its phase are passed over, so its faces needn't be those that it has at other thicknesses.", "No barrier towards the lower film was calculated, so this one may only rest on a shoulder on the way there.", "The bare film leaves this phase, so the energy of the change from it includes that, and is only rough. "]}, "run_times": ["a crystal's r²SCAN+rVV10 relaxation in VASP, with steps from PET-MAD, 5 runs (12 to 24 atoms): 246 to 776 s each on 16 vCPUs (AMD EPYC, Intel Xeon).", "a search of the faces with the learned potential PET-MAD, 5 runs (48 to 72 atoms): 271 to 952 s each on 16 vCPUs (AMD EPYC, Intel Xeon).", "a film's r²SCAN+rVV10 relaxation in VASP, with steps from PET-MAD, 18 runs (48 to 72 atoms): 244 to 2,304 s each on 16 vCPUs (AMD EPYC, Intel Xeon).", "relaxations with the learned potential PET-MAD, 5 runs (48 to 72 atoms): 50 to 135 s each on 8 vCPUs (AMD EPYC, Intel Xeon).", "a film's single points in VASP, in r²SCAN+rVV10, r²SCAN, PBEsol and the LDA, with Bader's charges by critic2, 2 runs (48 to 72 atoms): 567 to 1,047 s each on 16 vCPUs (AMD EPYC).", "a film's one-shot HSE06 single point in VASP, after one in r²SCAN+rVV10, 2 runs (48 to 72 atoms): 950 to 1,179 s each on 16 vCPUs (AMD EPYC, Intel Xeon).", "a crystal's single points in VASP, in r²SCAN+rVV10, r²SCAN, PBEsol and the LDA, with Bader's charges by critic2 (12 atoms): 160 s on 8 vCPUs (Intel Xeon).", "a crystal's one-shot HSE06 single point in VASP, after one in r²SCAN+rVV10, 3 runs (12 atoms): 203 to 254 s each on 8 vCPUs (AMD EPYC).", "a crystal's single points in VASP, in r²SCAN+rVV10, r²SCAN, PBEsol and the LDA, with Bader's charges by critic2, 2 runs (12 atoms): 192 to 322 s each on 16 vCPUs (AMD EPYC).", "a film's HSE06 single point in VASP, after one in r²SCAN+rVV10 (48 atoms): 4,397 s on 32 vCPUs (AMD EPYC).", "a crystal's HSE06 single point in VASP, after one in r²SCAN+rVV10 (12 atoms): 899 s on 32 vCPUs (AMD EPYC).", "a molecule's r²SCAN+rVV10 relaxation in VASP, and its single points in the other functionals (3 atoms): 457 s on 16 vCPUs (AMD EPYC)."]}